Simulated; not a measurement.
{"formula": "C5H13N3O5", "space_group": "P2_1", "property": "spin–orbit splittings at the band edges", "method": {"name": "r²SCAN with spin–orbit coupling", "program": "dft", "known_error": "In our tests on 11 semiconductors with no atom heavier than tellurium, r²SCAN's split-off energies were typically 5% under the measured ones (in Carrier and Wei, arXiv:cond-mat/0403409), while its gaps are usually too narrow, and its spin splittings have had only one test against measurement (Sakano et al., arXiv:1205.3005)."}, "notes": ["The bands, and so the gap, were made self-consistent with spin–orbit coupling, with no atom moved.", "Coordinates of k are in the reciprocal axes of the conventional cell.", "The remaining notes are on the crystal's structure and ground state.", "In a crystal of molecules, the gap in r²SCAN+rVV10 was typically 35 to 45% narrower than by G₀W₀ in our tests."], "values": {"r²SCAN_gap_without_the_coupling_eV": 4.05, "r²SCAN_gap_with_the_coupling_eV": 4.05, "valence_top_at": "zone-boundary point k = (0.5, 0, 0)", "conduction_bottom_at": "Γ", "valence_spin_splitting_meV": 0, "valence_spin_splitting_coefficient_α_eV_Å": "under 0.05", "conduction_spin_splitting_meV": 0, "conduction_spin_splitting_coefficient_α_eV_Å": "under 0.05"}, "structure": {"cell": {"a": 5.126, "b": 7.68, "c": 10.928, "beta": 99.82}, "sites": [["C", "2a", 0.0209, 0, 0.2566], ["C", "2a", 0.0637, 0.2208, 0.4937], ["C", "2a", 0.1396, 0.836, 0.2118], ["C", "2a", 0.145, 0.2835, 0.372], ["C", "2a", 0.2399, 0.1284, 0.304], ["H", "2a", -0.022, 0.3482, 0.3143], ["H", "2a", -0.0055, 0.0872, 0.8493], ["H", "2a", 0.0894, 0.4666, 0.6694], ["H", "2a", 0.1199, 0.5586, 0.8189], ["H", "2a", 0.1419, 0.1719, 0.7347], ["H", "2a", 0.2197, 0.859, 0.1272], ["H", "2a", 0.2222, 0.2417, 0.8819], ["H", "2a", 0.296, 0.7854, 0.2834], ["H", "2a", 0.33, 0.1753, 0.2266], ["H", "2a", 0.3105, 0.5224, 0.4425], ["H", "2a", 0.3973, 0.0633, 0.3679], ["H", "2a", 0.4232, 0.4493, 0.3166], ["H", "2a", 0.4702, 0.8517, 0.5489], ["O", "2a", 0.1314, 0.4105, 0.0658], ["O", "2a", 0.1814, 0.7049, 0.5058], ["O", "2a", 0.2463, 0.1835, 0.5811], ["O", "2a", 0.4797, 0.9746, 0.8303], ["O", "2a", 0.4856, 0.3234, 0.0002], ["N", "2a", 0.0668, 0.1996, 0.8149], ["N", "2a", 0.3661, 0.4107, 0.399], ["N", "2a", 0.379, 0.4034, 0.0779]], "relaxed_in": "r²SCAN+rVV10", "starting_structure": "a measured one from the Crystallography Open Database"}, "ground_state": {"method": "r²SCAN+rVV10", "program": "dft", "energy_above_hull_meV_per_atom": 259, "magnetic_order": "none"}, "notes_on_the_results": {"notes": ["Without the coupling, neither edge is a threefold level that lies clear of the other bands, so no split-off energy is given.", "Spins at the valence edge: the band's two branches lie within 1 meV of each other. Near the zone-boundary point k = (0.5, 0, 0) they have no splitting that is linear in k, or one with a coefficient under 0.05 eV Å.", "Spins at the conduction edge: the band's two branches lie within 1 meV of each other. Near Γ they have no splitting that is linear in k, or one with a coefficient under 0.05 eV Å."]}, "run_times": {"this_property": ["r²SCAN single point, 2 runs (52 atoms): 11 s (30 k-points) and 19 s (96 k-points) on 16 vCPUs (AMD EPYC).", "r²SCAN single point with band energies, 2 runs (52 atoms, 30 k-points): 23 s (bands at 37 k-points) and 35 s (bands at 81 k-points) on 16 vCPUs (AMD EPYC).", "r²SCAN+SOC single point with band energies (52 atoms, 30 k-points, with a search for the band edges over many further k-points): 83 s on 16 vCPUs (AMD EPYC).", "Together these used 46 vCPU-minutes."]}}